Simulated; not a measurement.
{"formula": "SrNi2V2O8", "space_group": "I4_1cd", "property": "effective masses", "method": {"name": "r²SCAN+U without spin–orbit coupling or phonons, as the bare bands' conductivity masses, averaged over each edge's carriers at 300 K", "program": "The DFT code and BoltzTraP2 26.3.1"}, "notes": ["A carrier's mass is the harmonic mean over directions.", "The distance to the next band is the least at one k-point, among the states within 0.1 eV of the edge.", "The moments are held in their order, which a real crystal may have lost at 300 K. Another order, even of nearly the same energy, can halve or double a heavy mass.", "These masses can depend strongly on the U, and with the same U two codes differed by a quarter in one of our tests. Real carriers in such a crystal may hop as small polarons, which are left out.", "The remaining notes are on the crystal's structure and ground state.", "In our tests on oxides of divalent Mn or Ni, the gap in r²SCAN with a U was mostly too narrow, by up to 1.8 eV.", "r²SCAN+U can choose the wrong magnetic order, or give one to a crystal that really has none."], "caution": "Some of these results are doubtful; see the notes after them.", "structure": {"cell": {"a": 12.179, "c": 8.335}, "sites": [["Sr", "8a", 0, 0, 0], ["Ni", "16b", 0.1666, 0.17, 0.2809], ["V", "16b", 0.0797, 0.2592, 0.9097], ["O", "16b", 0.0037, 0.3521, 0.5035], ["O", "16b", 0.0015, 0.171, 0.3088], ["O", "16b", 0.1605, 0.3314, 0.7741], ["O", "16b", 0.1573, 0.1795, 0.0401]], "relaxed_in": "r²SCAN+U (U = 2.4 eV on Ni and 1 eV on V)", "starting_structure": "a measured one from the Crystallography Open Database"}, "values": {"electron_mass_mₑ": 7.2, "electron_masses_by_direction_mₑ": {"in the ab plane": 5.6, "along c": 17}, "electron_density_of_states_mass_mₑ": 9.3, "effective_density_of_conduction_states_at_300_K_per_cm3": 7.1e+20, "conduction_bottom_at": "Γ", "distance_to_the_next_conduction_band_of_its_spin_eV": 0.0, "hole_mass_mₑ": 15, "hole_masses_by_direction_mₑ": {"in the ab plane": 15, "along c": 16}, "hole_density_of_states_mass_mₑ": 11, "effective_density_of_valence_states_at_300_K_per_cm3": 9.1e+20, "valence_top_at": "Γ", "distance_to_the_next_valence_band_of_its_spin_eV": 0.0}, "ground_state": {"method": "r²SCAN+U", "program": "dft", "energy_above_hull_meV_per_atom": 0, "magnetic_order": "antiferromagnetic"}, "notes_on_the_results": {"on_the_method": {"known_error": "We have no test on magnets or on bands as narrow as its electrons' and holes', whose masses depend strongly on the functional and the U, and whose real carriers often hop as small polarons."}}, "run_times": {"this_property": ["r²SCAN+U single point with band energies, 10 runs (52 atoms, 81 k-points, spin-polarised): from 87 s (bands at 1 k-point) to 7.8 min (bands at 160 k-points) on 16 vCPUs (AMD EPYC), summing to 59 min.", "BoltzTraP2, band interpolation and Boltzmann transport (52 atoms, 44 bands, 412 irreducible k-points): 31 s on 4 vCPUs (AMD EPYC).", "Together these used 16 vCPU-hours."]}}